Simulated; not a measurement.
{"material": "amorphous Ge₂₀Sb₁₁Te₆₉", "family": "selector and phase-change alloys", "design": {"base": "Te", "second": "Ge", "second_percent": 20, "third": "Sb", "third_percent": 11, "fourth": null, "fourth_percent": 0}, "nominal_atomic_percent": {"Ge": 20.0, "Sb": 11.0, "Te": 69.0}, "method": "One cell of this glass, which learned potentials quenched from the melt and DFT then relaxed. One cell's values scatter about the glass's. The melts were cooled under a load, which was chosen to bring six trial glasses near their measured densities. So fast a quench leaves more disorder than a real glass has, and the composition may really crystallise or unmix. VASP then calculated the cells in r²SCAN+rVV10 at one k-point, without spin. A cell counts as relaxed if no force is over 0.15 eV/Å. A learned potential proposes how the ions follow a strain or a field, and directions in which it slides are pinned. That can leave one cell's modulus a fifth too high. The moduli are Voigt's averages, an upper bound. Neighbours are counted within 0.4 Å of the sum of their covalent radii but not across four-membered rings, and their means are over the atoms. The mean bond length averages each kind of bond's median. The formation energy is from the elements' crystals and molecules, whose runs had their own cutoff and k-meshes, with no correction. The electrons' responses are plain r²SCAN's. The spectrum is of independent electrons on a finer mesh, with the empty bands raised by HSE06's shift. Tauc's line is fitted where α is 100,000 to 400,000 per cm. The index is at 1550 nm, from that spectrum alone. The index leaves out the defects' absorption, below the Tauc gap or under 0.25 eV in r²SCAN. A nearly gapless cell's index can be a fifth from the others'.", "check_against_measurements": {"summary": "Against measurements on chalcogenide films and glasses, this method's mean error, and its root-mean-square error in a change, were: density 3% low and 4% (32 cases, and 1 with no value); Young's modulus 14% low and 20% (32 cases); index 7% high and 11% (18 cases); dielectric constant κ 4% high and 24% (8 cases, and 2 with no value); Tauc gap 22% low and 29% (27 cases). Over amorphous materials of all sorts, they were 1% high and 2% for 50 bond lengths, and 1% high and 13% for 53 coordination numbers. Between like materials the Tauc gap did no better than predicting no change. There were too few cases to judge dielectric constant κ. No formation energy or thermal conductivity was compared.", "properties": {"density": {"bar": "met", "least_change_taken_as_resolved": "10%"}, "Young's modulus": {"bar": "missed, with an error in a change of 20%, against a bar of 13% and 44% for predicting no change", "least_change_taken_as_resolved": "22%"}, "refractive index": {"bar": "missed, with an error in a change of 11%, against a bar of 3.5% and 22% for predicting no change", "least_change_taken_as_resolved": "13%"}, "mean bond length": {"bar": "missed, with an error in a change of 2.7% among films, against a bar of 2% and 22% for predicting no change", "least_change_taken_as_resolved": "4%"}, "mean coordination number": {"bar": "missed, with an error in a change of 13% (15% among films), against a bar of 10% and 69% for predicting no change", "least_change_taken_as_resolved": "17%"}}, "failed": {"Tauc gap, between like materials": "an error in a change of 29%, against a bar of 9% and 24% for predicting no change"}}, "atoms_in_the_cell": {"Ge": 20, "Sb": 12, "Te": 70}, "density_g_per_cm3": 5.651, "youngs_modulus_gpa": 23.901, "mean_coordination": 2.725, "mean_bond_length_angstrom": 2.773, "formation_energy_ev_per_atom": 0.045, "refractive_index": 4.783, "tauc_gap_ev": 0.471, "bulk_modulus_gpa": 18.381, "shear_modulus_gpa": 9.313, "hse06_gap_between_levels_at_gamma_ev": 0.383, "failures": ["It gave no response to a field. Its gap in r²SCAN is under 0.25 eV, which is too narrow for a finite field."], "structure_from_the_learned_potential": {"cubic_cell_side_angstrom": 14.928, "positions_angstrom": {"Ge": [[10.266, 1.926, 1.154], [11.089, 0.159, 7.911], [13.677, 1.497, 9.671], [0.2, 9.461, 6.931], [14.021, 0.656, 5.667], [4.138, 7.024, 8.283], [4.656, 1.652, 8.738], [13.591, 14.088, 12.669], [10.205, 5.77, 13.433], [3.846, 12.084, 1.397], [11.83, 10.075, 7.948], [6.296, 7.117, 1.349], [0.774, 1.924, 2.784], [11.04, 12.153, 10.726], [3.429, 1.243, 5.663], [12.009, 9.434, 4.465], [2.251, 4.977, 0.072], [3.929, 8.512, 6.356], [10.9, 13.464, 0.031], [11.742, 3.234, 5.013]], "Sb": [[6.697, 13.063, 8.611], [7.531, 9.646, 11.369], [14.162, 4.821, 11.649], [10.174, 5.565, 2.844], [4.086, 4.734, 4.002], [6.118, 10.634, 3.967], [3.804, 8.243, 1.226], [14.885, 9.176, 10.664], [10.341, 3.237, 10.479], [0.042, 10.656, 1.775], [9.545, 8.965, 0.311], [5.045, 1.822, 13.144]], "Te": [[11.553, 6.97, 0.554], [13.429, 7.801, 7.992], [8.748, 4.125, 0.182], [5.955, 1.652, 6.234], [5.024, 11.029, 10.957], [8.96, 3.619, 4.919], [2.739, 2.47, 14.744], [3.009, 14.275, 12.785], [8.296, 8.265, 2.749], [7.416, 7.366, 13.884], [7.323, 8.775, 8.597], [6.626, 4.655, 10.198], [12.482, 8.278, 12.343], [5.975, 5.337, 7.52], [8.587, 11.375, 5.167], [12.568, 14.781, 1.576], [2.527, 13.724, 5.892], [14.03, 8.315, 3.056], [7.233, 14.031, 5.967], [5.553, 7.361, 4.714], [11.781, 0.161, 11.01], [1.897, 10.365, 8.665], [1.697, 6.071, 8.495], [9.373, 12.431, 1.855], [10.252, 6.025, 7.34], [3.9, 14.012, 8.805], [0.65, 13.365, 11.111], [5.077, 10.374, 14.799], [6.044, 4.562, 1.994], [0.667, 8.746, 14.717], [12.148, 3.524, 2.313], [13.599, 11.276, 5.785], [8.624, 12.054, 12.431], [3.462, 1.853, 3.146], [7.777, 3.12, 12.69], [11.487, 0.277, 5.161], [9.98, 12.637, 8.217], [0.52, 2.267, 11.455], [14.642, 5.14, 14.426], [5.496, 13.368, 2.968], [8.89, 1.867, 7.988], [1.603, 8.056, 5.225], [10.656, 9.299, 10.53], [9.397, 8.793, 6.651], [13.561, 11.652, 9.702], [9.418, 0.268, 13.656], [7.315, 14.581, 0.655], [11.572, 10.649, 2.08], [2.04, 13.698, 0.401], [4.77, 8.018, 10.566], [11.99, 6.191, 4.96], [14.135, 0.985, 14.447], [14.809, 14.753, 8.014], [2.521, 2.822, 7.463], [11.805, 3.603, 12.992], [2.543, 10.715, 3.202], [12.567, 3.612, 8.623], [7.473, 0.527, 10.022], [9.306, 5.898, 10.128], [4.017, 3.251, 10.979], [4.683, 10.988, 6.426], [0.509, 14.252, 3.838], [1.718, 6.565, 11.198], [3.936, 6.522, 13.831], [14.817, 3.081, 5.114], [6.051, 13.209, 12.548], [12.559, 11.911, 13.644], [1.521, 10.466, 12.758], [1.791, 5.6, 2.573], [8.444, 1.484, 3.117]]}}, "structure_relaxed_by_dft": {"cubic_cell_side_angstrom": 15.155, "positions_angstrom": {"Ge": [[9.77, 2.243, 1.116], [11.27, 0.108, 7.962], [13.786, 1.498, 9.807], [0.321, 9.452, 7.098], [14.246, 0.677, 5.77], [4.22, 7.01, 8.457], [4.82, 1.555, 8.76], [13.636, 14.317, 12.861], [10.381, 5.985, 13.491], [3.767, 12.351, 1.373], [12.223, 10.165, 8.118], [6.445, 7.326, 1.308], [0.785, 1.939, 2.889], [11.184, 12.312, 10.79], [3.533, 1.251, 5.691], [12.323, 9.305, 4.555], [2.26, 5.175, 0.102], [4.022, 8.503, 6.495], [11.167, 13.745, 0.455], [11.824, 3.16, 4.936]], "Sb": [[6.744, 13.161, 8.464], [7.913, 10.1, 11.804], [14.316, 4.899, 11.969], [10.258, 5.588, 2.776], [4.242, 4.947, 4.09], [6.073, 10.781, 4.019], [3.938, 8.438, 1.184], [0.098, 9.343, 10.891], [10.5, 3.312, 10.506], [0.0, 10.821, 1.743], [9.784, 9.179, 0.43], [4.904, 1.866, 13.561]], "Te": [[11.705, 7.063, 0.496], [13.794, 7.896, 8.373], [8.628, 4.348, 14.985], [6.062, 1.692, 6.229], [5.367, 11.512, 11.15], [9.102, 3.675, 4.886], [2.466, 2.66, 14.802], [3.189, 14.645, 13.07], [8.411, 8.431, 2.789], [7.603, 7.652, 14.057], [7.334, 8.661, 9.362], [6.71, 4.517, 10.378], [12.741, 8.624, 12.655], [6.028, 5.313, 7.709], [8.456, 11.498, 5.298], [13.128, 14.93, 1.701], [2.606, 13.973, 5.929], [14.3, 8.383, 2.921], [7.35, 14.168, 5.835], [5.728, 7.428, 4.828], [11.867, 0.156, 11.131], [2.027, 10.372, 8.85], [1.811, 5.986, 8.75], [9.563, 12.6, 2.18], [10.486, 6.219, 7.293], [4.029, 14.147, 8.846], [0.471, 13.592, 11.345], [5.092, 10.671, 15.016], [6.145, 4.745, 2.009], [0.735, 9.005, 14.845], [12.008, 3.316, 2.102], [13.863, 11.221, 5.963], [8.981, 12.755, 12.634], [3.455, 1.935, 3.207], [8.054, 2.928, 12.588], [11.693, 0.213, 5.233], [10.213, 12.783, 8.257], [0.368, 2.272, 11.675], [14.84, 5.309, 14.732], [5.438, 13.582, 3.029], [9.026, 1.844, 7.965], [1.704, 8.165, 5.292], [10.82, 9.381, 10.782], [9.93, 8.945, 7.037], [13.821, 11.819, 9.887], [9.705, 0.387, 14.312], [7.279, 14.564, 0.989], [11.745, 10.769, 2.269], [1.989, 13.965, 0.311], [4.85, 8.129, 10.707], [12.195, 6.156, 4.789], [14.287, 1.018, 14.573], [14.892, 14.915, 8.155], [2.584, 2.776, 7.538], [11.917, 3.726, 13.092], [2.484, 10.971, 3.185], [12.786, 3.613, 8.646], [7.447, 0.526, 9.848], [9.344, 5.891, 10.093], [4.106, 2.948, 11.052], [4.697, 11.021, 6.567], [0.53, 14.461, 3.984], [1.794, 6.824, 11.349], [4.015, 6.663, 14.081], [15.105, 3.111, 5.213], [6.26, 13.608, 12.744], [12.588, 12.213, 13.959], [1.904, 10.51, 12.876], [1.92, 5.764, 2.648], [8.131, 1.567, 3.047]]}}, "run_times": ["melt and quench on a learned NEP in LAMMPS, and an anneal on PET-MAD-S 1.6, 6 runs (98 to 102 atoms): 685 to 958 s each on 4 vCPUs (AMD EPYC, Intel Xeon).", "r²SCAN+rVV10 relaxation in VASP, 6 runs (98 to 102 atoms): 1,053 to 2,150 s each on 16 vCPUs (AMD EPYC, Intel Xeon).", "r²SCAN response to a field in VASP, with no result, 3 runs: 91 to 5,449 s each on 16 vCPUs (AMD EPYC, Intel Xeon).", "r²SCAN+rVV10 elastic constants in VASP, 6 runs (98 to 102 atoms): 870 to 1,681 s each on 16 vCPUs (AMD EPYC, Intel Xeon).", "HSE06 levels in VASP, 4 runs (98 to 102 atoms): 227 to 277 s each on 16 vCPUs (AMD EPYC, Intel Xeon).", "r²SCAN optical spectrum in VASP, 4 runs (98 to 102 atoms): 675 to 1,144 s each on 16 vCPUs (AMD EPYC, Intel Xeon).", "r²SCAN response to a field in VASP (102 atoms): 3,521 s on 16 vCPUs (AMD EPYC).", "r²SCAN+rVV10 force constants in VASP (102 atoms): 521 s on 16 vCPUs (Intel Xeon)."]}